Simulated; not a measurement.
{"material": "amorphous Ga₀.₉Hf₀.₁O₁.₅₅ on InP", "family": "amorphous insulators on silicon, germanium and other cubic channels", "design": {"channel": "InP", "host": "Ga", "guest": "Hf", "share": 0.1, "nitrogen": 0}, "what": "one periodic stack of amorphous Ga₀.₉Hf₀.₁O₁.₅₅ and InP(001), with two interfaces", "formula": "Ga58Hf6In48O111P40", "method": "A stack is periodic, with two abrupt interfaces on InP(001), and has no native oxide, interlayer, hydrogen or fixed charge. Both of the channel's faces end in In. The insulator has just enough extra anions to take the electrons of the faces' cut bonds. The insulator was melted and quenched between the faces by the learned potential PET-MAD, with every mass set to 25 u, under restraints that keep the channel whole, its back bonds free of anions, the anions apart and the film unpolarised. Then r²SCAN relaxed it for up to about eight steps at one k-point, with the channel's inner planes held, and lined up the two sides by the potentials at their atoms. The insulator's edges are medians over 6 cells of the glass alone, which PET-MAD quenched and r²SCAN relaxed. They are from PBE0 with 1/ε∞ of exact exchange, in one snapshot of PET-MAD's zero-point and 300 K vibrations. The channel's edges are HSE06's at r²SCAN's lattice, with the valence edge raised as spin–orbit coupling raises r²SCAN's. The code is our DFT code, but for the channel's lattice and spin–orbit shift and the glass's ε∞, which are VASP's.", "check_against_measurements": {"summary": "This method failed its check, against internal photoemission from one group on 12 channels and photoemission from seven groups on silicon. Between channels, a change in the insulator's conduction edge over the channel's valence edge was 0.68 eV off (root mean square), where 0.5 was allowed and predicting no change gives 0.70. A change of insulator was 0.69 eV off for electrons, against 0.64, and 0.87 for holes, against 0.92. Without silica, both were about twice as far off as predicting no change. Against internal photoemission, the conduction edges of insulators other than silica lay 0.5 eV too low on silicon, on average, and 0.5 eV too high on germanium. Barriers for holes were 0.7 eV too high on average, and Al₂O₃'s and HfO₂'s on silicon 0.9 to 2.3 eV too high. Nine of the alloy channels weren't compared, SiGe among them. The channel's gap, which the barrier for electrons subtracts, is unchecked, as are the density, the permittivity and the bonds.", "properties": {}}, "caveats": ["The potential feels no long-range field, and it sets where the ions near the interface end up, and so the interface's dipole. Melting eight pairs again in r²SCAN moved their mean barriers by up to 0.7 eV, and the standard errors leave that out.", "A stack has a gap if r²SCAN gives it over 0.3 eV at its one k-point. The others are averaged in, and the mean is unsound if they are the majority.", "By our own rule, a cell is partly crystallised if its cations' strongest Bragg peak is over half a perfect crystal's. Glassy ones have 0.15 to 0.4 of it, and some lie between.", "The hybrid's gaps of these glasses can miss those of real films by about 2 eV either way. Silica's is 9.9 eV against a measured 8.9 (Afanas'ev and Stesmans, 2000)."], "this_stack": {"electron_barrier_ev": 0.428, "hole_barrier_ev": 3.115, "r2scan_gap_at_one_k_point_ev": 1.305}, "mean_of_all_stacks": {"electron_barrier_ev": 0.848, "hole_barrier_ev": 2.694, "percent_with_a_gap": 100.0}, "partly_crystallised": false, "strongest_bragg_peak_of_the_cations": 0.172, "mean_atom_of_the_channel_faces": {"bonds_to_insulator_anions": 2.562, "bonds_to_insulator_cations": 0.312, "bonds_along_the_face": 0.0, "share_with_under_four_bonds": 0.0}, "largest_force_left_ev_angstrom": 0.042, "quench_ps": 14.1, "structure_from_learned_potential": {"lattice_angstrom": [[11.81, 0.0, 0.0], [0.0, 11.81, 0.0], [0.0, 0.0, 32.653]], "sites_fractional": [["In", 0.0228, 0.0055, 0.4466], ["In", 0.2371, 0.2322, 0.4502], ["In", 0.0189, 0.464, 0.4685], ["In", 0.2817, 0.7438, 0.4491], ["In", 0.5088, 0.0118, 0.4419], ["In", 0.751, 0.2647, 0.4661], ["In", 0.5447, 0.4933, 0.451], ["In", 0.7516, 0.7324, 0.4561], ["P", 0.1229, 0.3736, 0.4063], ["P", 0.3729, 0.1284, 0.4012], ["P", 0.1367, 0.8637, 0.4047], ["P", 0.3978, 0.6161, 0.4053], ["P", 0.6463, 0.3662, 0.4016], ["P", 0.8777, 0.1355, 0.4129], ["P", 0.6399, 0.8717, 0.4089], ["P", 0.8879, 0.6135, 0.4134], ["In", 0.9962, 0.2505, 0.3622], ["In", 0.2485, 0.9973, 0.36], ["In", 0.9966, 0.7443, 0.3636], ["In", 0.2522, 0.5023, 0.3626], ["In", 0.5046, 0.2554, 0.3604], ["In", 0.7589, 0.0073, 0.3641], ["In", 0.5074, 0.7548, 0.3613], ["In", 0.7595, 0.508, 0.362], ["P", 0.125, 0.125, 0.3165], ["P", 0.375, 0.375, 0.3165], ["P", 0.125, 0.625, 0.3165], ["P", 0.375, 0.875, 0.3165], ["P", 0.625, 0.125, 0.3165], ["P", 0.875, 0.375, 0.3165], ["P", 0.625, 0.625, 0.3165], ["P", 0.875, 0.875, 0.3165], ["In", 0.0, 0.0, 0.2713], ["In", 0.25, 0.25, 0.2713], ["In", 0.0, 0.5, 0.2713], ["In", 0.25, 0.75, 0.2713], ["In", 0.5, 0.0, 0.2713], ["In", 0.75, 0.25, 0.2713], ["In", 0.5, 0.5, 0.2713], ["In", 0.75, 0.75, 0.2713], ["P", 0.125, 0.375, 0.226], ["P", 0.375, 0.125, 0.226], ["P", 0.125, 0.875, 0.226], ["P", 0.375, 0.625, 0.226], ["P", 0.625, 0.375, 0.226], ["P", 0.875, 0.125, 0.226], ["P", 0.625, 0.875, 0.226], ["P", 0.875, 0.625, 0.226], ["In", 0.0, 0.25, 0.1808], ["In", 0.25, 0.0, 0.1808], ["In", 0.0, 0.75, 0.1808], ["In", 0.25, 0.5, 0.1808], ["In", 0.5, 0.25, 0.1808], ["In", 0.75, 0.0, 0.1808], ["In", 0.5, 0.75, 0.1808], ["In", 0.75, 0.5, 0.1808], ["P", 0.125, 0.125, 0.1356], ["P", 0.375, 0.375, 0.1356], ["P", 0.125, 0.625, 0.1356], ["P", 0.375, 0.875, 0.1356], ["P", 0.625, 0.125, 0.1356], ["P", 0.875, 0.375, 0.1356], ["P", 0.625, 0.625, 0.1356], ["P", 0.875, 0.875, 0.1356], ["In", 0.0032, 0.9991, 0.0893], ["In", 0.2539, 0.2477, 0.0905], ["In", 0.9982, 0.5059, 0.092], ["In", 0.2469, 0.7534, 0.0876], ["In", 0.5054, 0.9933, 0.0897], ["In", 0.7393, 0.2565, 0.0896], ["In", 0.4969, 0.4974, 0.0872], ["In", 0.7434, 0.7578, 0.0919], ["P", 0.1309, 0.3859, 0.0495], ["P", 0.3803, 0.1231, 0.0469], ["P", 0.1268, 0.8827, 0.0394], ["P", 0.3729, 0.6269, 0.0398], ["P", 0.6167, 0.3707, 0.0384], ["P", 0.8661, 0.1236, 0.0468], ["P", 0.6407, 0.8848, 0.0443], ["P", 0.8792, 0.6411, 0.0489], ["In", 0.9759, 0.2788, 0.0154], ["In", 0.2878, 0.9852, 0.9948], ["In", 0.9664, 0.7799, 0.9977], ["In", 0.2337, 0.5096, 0.9965], ["In", 0.5112, 0.2031, 0.9897], ["In", 0.7807, 0.0307, 0.9826], ["In", 0.5203, 0.7512, 0.0021], ["In", 0.7508, 0.5191, 0.0071], ["Ga", 0.3474, 0.8882, 0.7486], ["Ga", 0.2294, 0.0296, 0.5918], ["O", 0.2555, 0.1888, 0.5672], ["O", 0.6931, 0.2427, 0.6723], ["Ga", 0.5613, 0.218, 0.7992], ["O", 0.0348, 0.908, 0.7991], ["Ga", 0.1229, 0.481, 0.8662], ["O", 0.2602, 0.536, 0.7922], ["O", 0.0709, 0.3586, 0.7444], ["O", 0.1596, 0.3519, 0.4967], ["O", 0.5684, 0.8938, 0.8311], ["Ga", 0.0242, 0.6586, 0.9154], ["Ga", 0.9031, 0.6721, 0.5426], ["Ga", 0.6955, 0.9712, 0.8599], ["O", 0.6965, 0.4296, 0.8959], ["O", 0.3984, 0.0964, 0.9549], ["O", 0.9379, 0.9307, 0.4924], ["O", 0.5018, 0.1819, 0.5443], ["Ga", 0.7003, 0.8443, 0.556], ["O", 0.0579, 0.8003, 0.9423], ["O", 0.6677, 0.6417, 0.9659], ["O", 0.2502, 0.0789, 0.8519], ["O", 0.1367, 0.1528, 0.714], ["O", 0.0356, 0.2832, 0.9532], ["Ga", 0.605, 0.8355, 0.7793], ["O", 0.8291, 0.9519, 0.5735], ["O", 0.7698, 0.4984, 0.8145], ["O", 0.7765, 0.9229, 0.6649], ["Ga", 0.5346, 0.7635, 0.872], ["O", 0.9916, 0.4801, 0.8953], ["O", 0.3868, 0.5474, 0.6343], ["Ga", 0.4197, 0.4115, 0.7228], ["O", 0.6372, 0.0893, 0.8853], ["Ga", 0.1342, 0.004, 0.8259], ["O", 0.6125, 0.9697, 0.5386], ["O", 0.6322, 0.6235, 0.4807], ["Ga", 0.9344, 0.1849, 0.9284], ["O", 0.7712, 0.2008, 0.5321], ["Ga", 0.1696, 0.3974, 0.7888], ["O", 0.3372, 0.9714, 0.5541], ["Ga", 0.303, 0.4562, 0.5031], ["O", 0.6182, 0.3693, 0.4936], ["O", 0.1269, 0.3314, 0.8422], ["Ga", 0.7146, 0.5933, 0.5946], ["Hf", 0.3202, 0.1553, 0.6851], ["O", 0.8004, 0.871, 0.8815], ["Ga", 0.6323, 0.557, 0.9191], ["O", 0.7876, 0.6868, 0.6888], ["O", 0.8706, 0.6639, 0.925], ["Ga", 0.5108, 0.26, 0.4947], ["O", 0.694, 0.705, 0.7845], ["Ga", 0.9977, 0.3931, 0.6198], ["O", 0.4077, 0.129, 0.6288], ["O", 0.1261, 0.5527, 0.7079], ["O", 0.0251, 0.2961, 0.6649], ["O", 0.5393, 0.4086, 0.6874], ["O", 0.5417, 0.7735, 0.5441], ["Ga", 0.2342, 0.6195, 0.7422], ["O", 0.8845, 0.3685, 0.4963], ["O", 0.8833, 0.4172, 0.9865], ["Ga", 0.6412, 0.4359, 0.8411], ["Ga", 0.6488, 0.1194, 0.5506], ["O", 0.9062, 0.6072, 0.7498], ["Hf", 0.9665, 0.6289, 0.6897], ["O", 0.0228, 0.3211, 0.5695], ["O", 0.1084, 0.6514, 0.866], ["O", 0.2948, 0.9308, 0.7979], ["O", 0.4185, 0.8732, 0.9734], ["O", 0.2895, 0.2988, 0.7843], ["O", 0.0906, 0.5635, 0.9608], ["Ga", 0.7734, 0.0441, 0.7647], ["O", 0.1971, 0.1009, 0.6414], ["O", 0.2041, 0.8048, 0.5031], ["O", 0.2151, 0.5785, 0.4831], ["O", 0.2796, 0.485, 0.8754], ["Hf", 0.4013, 0.3993, 0.9122], ["O", 0.6096, 0.0561, 0.9706], ["O", 0.9428, 0.0528, 0.648], ["Ga", 0.0444, 0.6577, 0.814], ["Ga", 0.221, 0.8908, 0.6771], ["Ga", 0.2622, 0.5198, 0.6046], ["O", 0.4332, 0.5422, 0.5012], ["O", 0.5797, 0.5454, 0.5741], ["O", 0.3156, 0.3937, 0.9615], ["O", 0.9256, 0.8173, 0.7254], ["O", 0.8955, 0.2156, 0.8761], ["Ga", 0.6962, 0.7839, 0.659], ["Ga", 0.4487, 0.7002, 0.704], ["O", 0.7164, 0.7523, 0.6035], ["O", 0.4817, 0.5456, 0.9226], ["Ga", 0.3704, 0.5604, 0.8362], ["O", 0.0428, 0.7327, 0.653], ["O", 0.3252, 0.9882, 0.7051], ["Hf", 0.8888, 0.4407, 0.7717], ["O", 0.0915, 0.9283, 0.7044], ["O", 0.8051, 0.9976, 0.8184], ["O", 0.1754, 0.0741, 0.4758], ["O", 0.675, 0.5127, 0.6413], ["Ga", 0.1422, 0.3946, 0.691], ["O", 0.1466, 0.4473, 0.6328], ["O", 0.8158, 0.8578, 0.9741], ["O", 0.7162, 0.9002, 0.7479], ["O", 0.548, 0.7548, 0.6691], ["Ga", 0.2296, 0.9614, 0.5104], ["O", 0.6495, 0.2799, 0.8391], ["Ga", 0.3996, 0.2285, 0.5836], ["Ga", 0.4023, 0.99, 0.835], ["Ga", 0.9941, 0.4383, 0.9481], ["O", 0.6634, 0.6599, 0.8725], ["O", 0.5233, 0.3353, 0.7616], ["Ga", 0.7986, 0.0249, 0.6221], ["O", 0.6627, 0.1557, 0.7607], ["O", 0.5402, 0.2922, 0.9331], ["O", 0.5987, 0.8389, 0.917], ["O", 0.9228, 0.495, 0.6581], ["O", 0.5962, 0.1432, 0.4716], ["O", 0.4132, 0.9728, 0.89], ["Ga", 0.5613, 0.1888, 0.6426], ["Ga", 0.7635, 0.7779, 0.9288], ["O", 0.2158, 0.8774, 0.6219], ["O", 0.2819, 0.4191, 0.5603], ["O", 0.3971, 0.9128, 0.4799], ["O", 0.8402, 0.3418, 0.6071], ["Ga", 0.3051, 0.2228, 0.8313], ["O", 0.3736, 0.3223, 0.48], ["O", 0.3845, 0.5703, 0.7262], ["Ga", 0.1148, 0.7628, 0.6058], ["O", 0.3431, 0.2448, 0.8856], ["O", 0.951, 0.0419, 0.9493], ["Ga", 0.771, 0.651, 0.8313], ["O", 0.4881, 0.1773, 0.6967], ["O", 0.9048, 0.073, 0.7344], ["O", 0.4758, 0.8018, 0.7513], ["Ga", 0.5416, 0.6231, 0.528], ["Ga", 0.9948, 0.2431, 0.8362], ["O", 0.1307, 0.7172, 0.7705], ["Ga", 0.31, 0.0966, 0.9079], ["Ga", 0.6077, 0.2678, 0.7196], ["Ga", 0.0628, 0.8453, 0.7506], ["O", 0.7889, 0.76, 0.5199], ["O", 0.0079, 0.6081, 0.5084], ["Hf", 0.7745, 0.3943, 0.6631], ["O", 0.8518, 0.5589, 0.5741], ["O", 0.4195, 0.7058, 0.8433], ["O", 0.914, 0.277, 0.7885], ["O", 0.795, 0.3996, 0.7241], ["O", 0.4884, 0.4569, 0.8424], ["O", 0.4408, 0.131, 0.8137], ["Ga", 0.0603, 0.1456, 0.6641], ["O", 0.1133, 0.993, 0.5546], ["O", 0.2941, 0.3325, 0.6973], ["Ga", 0.9174, 0.9547, 0.6942], ["O", 0.0342, 0.5021, 0.8078], ["O", 0.0079, 0.7813, 0.564], ["O", 0.0728, 0.1357, 0.8036], ["O", 0.1917, 0.6467, 0.5781], ["Ga", 0.9692, 0.9308, 0.5454], ["O", 0.2894, 0.7697, 0.7111], ["Ga", 0.1472, 0.6682, 0.5229], ["Ga", 0.0249, 0.1902, 0.7524], ["Ga", 0.1668, 0.307, 0.5505], ["Ga", 0.507, 0.9687, 0.9391], ["Ga", 0.4659, 0.9044, 0.5313], ["Ga", 0.0617, 0.951, 0.9264], ["Ga", 0.8651, 0.3199, 0.5502], ["Ga", 0.5189, 0.4681, 0.6305], ["O", 0.6657, 0.1032, 0.6088], ["Hf", 0.6798, 0.2445, 0.903], ["O", 0.0379, 0.9593, 0.8706], ["O", 0.5074, 0.3176, 0.6112], ["O", 0.786, 0.2012, 0.9482], ["O", 0.9054, 0.7322, 0.8252], ["Ga", 0.9164, 0.8936, 0.8409], ["O", 0.1959, 0.0226, 0.939], ["Ga", 0.7987, 0.7362, 0.7431]]}, "structure_after_r2scan": {"lattice_angstrom": [[11.81, 0.0, 0.0], [0.0, 11.81, 0.0], [0.0, 0.0, 32.653]], "sites_fractional": [["In", 0.0198, 0.0017, 0.448], ["In", 0.2334, 0.2276, 0.4504], ["In", 0.0141, 0.4608, 0.4684], ["In", 0.2646, 0.7285, 0.4475], ["In", 0.5052, 0.0099, 0.4432], ["In", 0.7454, 0.2632, 0.4664], ["In", 0.5405, 0.4897, 0.4521], ["In", 0.7463, 0.7299, 0.4572], ["P", 0.1211, 0.3712, 0.4065], ["P", 0.3709, 0.1258, 0.4017], ["P", 0.1321, 0.8606, 0.405], ["P", 0.3954, 0.6125, 0.4054], ["P", 0.6447, 0.365, 0.4023], ["P", 0.8764, 0.1332, 0.4141], ["P", 0.6371, 0.8704, 0.4099], ["P", 0.8856, 0.6118, 0.4148], ["In", 0.9944, 0.248, 0.3624], ["In", 0.2466, 0.9946, 0.3602], ["In", 0.9931, 0.7415, 0.3635], ["In", 0.2504, 0.4998, 0.3624], ["In", 0.5029, 0.2535, 0.3608], ["In", 0.7575, 0.0058, 0.3645], ["In", 0.5051, 0.7533, 0.3618], ["In", 0.7584, 0.5069, 0.3624], ["P", 0.125, 0.125, 0.3165], ["P", 0.375, 0.375, 0.3165], ["P", 0.125, 0.625, 0.3165], ["P", 0.375, 0.875, 0.3165], ["P", 0.625, 0.125, 0.3165], ["P", 0.875, 0.375, 0.3165], ["P", 0.625, 0.625, 0.3165], ["P", 0.875, 0.875, 0.3165], ["In", 0.0, 0.0, 0.2713], ["In", 0.25, 0.25, 0.2713], ["In", 0.0, 0.5, 0.2713], ["In", 0.25, 0.75, 0.2713], ["In", 0.5, 0.0, 0.2713], ["In", 0.75, 0.25, 0.2713], ["In", 0.5, 0.5, 0.2713], ["In", 0.75, 0.75, 0.2713], ["P", 0.125, 0.375, 0.226], ["P", 0.375, 0.125, 0.226], ["P", 0.125, 0.875, 0.226], ["P", 0.375, 0.625, 0.226], ["P", 0.625, 0.375, 0.226], ["P", 0.875, 0.125, 0.226], ["P", 0.625, 0.875, 0.226], ["P", 0.875, 0.625, 0.226], ["In", 0.0, 0.25, 0.1808], ["In", 0.25, 0.0, 0.1808], ["In", 0.0, 0.75, 0.1808], ["In", 0.25, 0.5, 0.1808], ["In", 0.5, 0.25, 0.1808], ["In", 0.75, 0.0, 0.1808], ["In", 0.5, 0.75, 0.1808], ["In", 0.75, 0.5, 0.1808], ["P", 0.125, 0.125, 0.1356], ["P", 0.375, 0.375, 0.1356], ["P", 0.125, 0.625, 0.1356], ["P", 0.375, 0.875, 0.1356], ["P", 0.625, 0.125, 0.1356], ["P", 0.875, 0.375, 0.1356], ["P", 0.625, 0.625, 0.1356], ["P", 0.875, 0.875, 0.1356], ["In", 0.0008, 0.0006, 0.0901], ["In", 0.2526, 0.249, 0.091], ["In", 0.9963, 0.5066, 0.0924], ["In", 0.2465, 0.7531, 0.0883], ["In", 0.5028, 0.9962, 0.0898], ["In", 0.737, 0.2582, 0.0898], ["In", 0.496, 0.4972, 0.0877], ["In", 0.7409, 0.7602, 0.0921], ["P", 0.1266, 0.3845, 0.0497], ["P", 0.3735, 0.1211, 0.0464], ["P", 0.1219, 0.8809, 0.0397], ["P", 0.3695, 0.6254, 0.0402], ["P", 0.6084, 0.3668, 0.038], ["P", 0.8598, 0.1197, 0.0476], ["P", 0.6368, 0.8859, 0.0434], ["P", 0.8731, 0.6395, 0.049], ["In", 0.9704, 0.2752, 0.0174], ["In", 0.2773, 0.9823, 0.9947], ["In", 0.9619, 0.7787, 0.0], ["In", 0.2258, 0.5119, 0.9972], ["In", 0.5007, 0.1962, 0.9882], ["In", 0.7665, 0.0228, 0.9851], ["In", 0.5129, 0.7514, 0.0025], ["In", 0.7424, 0.5152, 0.0092], ["Ga", 0.3532, 0.8804, 0.7464], ["Ga", 0.2178, 0.0232, 0.5925], ["O", 0.2506, 0.1828, 0.568], ["O", 0.6824, 0.2425, 0.6744], ["Ga", 0.5539, 0.233, 0.8021], ["O", 0.0392, 0.9075, 0.8028], ["Ga", 0.1097, 0.4795, 0.8681], ["O", 0.2454, 0.5335, 0.7941], ["O", 0.0617, 0.3501, 0.7465], ["O", 0.1548, 0.3461, 0.4969], ["O", 0.5575, 0.8929, 0.8305], ["Ga", 0.0045, 0.6528, 0.9132], ["Ga", 0.8944, 0.664, 0.5434], ["Ga", 0.6852, 0.9758, 0.8567], ["O", 0.686, 0.4341, 0.9001], ["O", 0.384, 0.0902, 0.9543], ["O", 0.9333, 0.9217, 0.4925], ["O", 0.4978, 0.1766, 0.5454], ["Ga", 0.6944, 0.8381, 0.5576], ["O", 0.0299, 0.7935, 0.94], ["O", 0.6685, 0.6444, 0.9652], ["O", 0.2405, 0.0747, 0.8508], ["O", 0.1268, 0.143, 0.7166], ["O", 0.0252, 0.2794, 0.9541], ["Ga", 0.6034, 0.8407, 0.7769], ["O", 0.8236, 0.947, 0.5744], ["O", 0.7633, 0.513, 0.819], ["O", 0.7674, 0.9151, 0.6657], ["Ga", 0.5207, 0.7609, 0.8702], ["O", 0.9802, 0.4848, 0.8993], ["O", 0.3784, 0.5404, 0.6361], ["Ga", 0.404, 0.4075, 0.7242], ["O", 0.6323, 0.0963, 0.8817], ["Ga", 0.1111, 0.017, 0.8313], ["O", 0.6085, 0.9664, 0.5414], ["O", 0.6244, 0.6225, 0.4818], ["Ga", 0.9169, 0.1843, 0.9316], ["O", 0.7662, 0.1968, 0.533], ["Ga", 0.1544, 0.3933, 0.7919], ["O", 0.3294, 0.9634, 0.5574], ["Ga", 0.297, 0.451, 0.5036], ["O", 0.6131, 0.3677, 0.4955], ["O", 0.1049, 0.3323, 0.8451], ["Ga", 0.7036, 0.5844, 0.5951], ["Hf", 0.3117, 0.1455, 0.6857], ["O", 0.7792, 0.8646, 0.8767], ["Ga", 0.6135, 0.5575, 0.9225], ["O", 0.796, 0.6852, 0.6912], ["O", 0.8435, 0.6671, 0.9028], ["Ga", 0.5069, 0.2575, 0.4961], ["O", 0.7002, 0.7226, 0.7882], ["Ga", 0.996, 0.3788, 0.6202], ["O", 0.4011, 0.1206, 0.6302], ["O", 0.1214, 0.5403, 0.7094], ["O", 0.0162, 0.2873, 0.667], ["O", 0.5245, 0.4061, 0.6891], ["O", 0.5356, 0.7706, 0.5458], ["Ga", 0.2256, 0.6157, 0.7433], ["O", 0.8805, 0.364, 0.4967], ["O", 0.8769, 0.4152, 0.989], ["Ga", 0.6306, 0.4547, 0.8456], ["Ga", 0.6453, 0.1162, 0.5523], ["O", 0.9147, 0.6051, 0.7502], ["Hf", 0.9663, 0.6118, 0.689], ["O", 0.0191, 0.3135, 0.5692], ["O", 0.0984, 0.6474, 0.8662], ["O", 0.3125, 0.9313, 0.7949], ["O", 0.4066, 0.8681, 0.9736], ["O", 0.274, 0.2955, 0.7876], ["O", 0.0757, 0.568, 0.9633], ["Ga", 0.7572, 0.0611, 0.765], ["O", 0.1877, 0.0989, 0.6418], ["O", 0.2013, 0.7977, 0.5035], ["O", 0.2053, 0.5716, 0.4833], ["O", 0.2655, 0.4816, 0.8774], ["Hf", 0.3876, 0.3949, 0.9139], ["O", 0.5977, 0.0489, 0.9681], ["O", 0.9312, 0.0482, 0.6508], ["Ga", 0.041, 0.6573, 0.8135], ["Ga", 0.207, 0.8783, 0.6788], ["Ga", 0.2547, 0.5129, 0.6058], ["O", 0.4242, 0.5411, 0.5017], ["O", 0.5657, 0.5424, 0.5759], ["O", 0.2962, 0.3892, 0.9618], ["O", 0.8971, 0.8428, 0.7387], ["O", 0.8736, 0.2247, 0.8798], ["Ga", 0.6955, 0.7725, 0.6608], ["Ga", 0.4443, 0.6873, 0.704], ["O", 0.7134, 0.7434, 0.6049], ["O", 0.4656, 0.5397, 0.9297], ["Ga", 0.3548, 0.5585, 0.8383], ["O", 0.0434, 0.7222, 0.6559], ["O", 0.3147, 0.9784, 0.7036], ["Hf", 0.873, 0.4459, 0.7761], ["O", 0.0745, 0.9176, 0.7044], ["O", 0.7978, 0.0021, 0.8166], ["O", 0.173, 0.0689, 0.4766], ["O", 0.67, 0.4993, 0.6416], ["Ga", 0.1348, 0.3829, 0.693], ["O", 0.1431, 0.4348, 0.6342], ["O", 0.8102, 0.8499, 0.9715], ["O", 0.6705, 0.9449, 0.7457], ["O", 0.5505, 0.7273, 0.6693], ["Ga", 0.2326, 0.9551, 0.5099], ["O", 0.6427, 0.2978, 0.8407], ["Ga", 0.3945, 0.219, 0.5848], ["Ga", 0.4096, 0.986, 0.8333], ["Ga", 0.9901, 0.4354, 0.9517], ["O", 0.6339, 0.6453, 0.8704], ["O", 0.5038, 0.3393, 0.763], ["Ga", 0.7922, 0.0179, 0.6231], ["O", 0.6593, 0.183, 0.7634], ["O", 0.5282, 0.2886, 0.9326], ["O", 0.5843, 0.8302, 0.917], ["O", 0.9206, 0.488, 0.6544], ["O", 0.5926, 0.1429, 0.472], ["O", 0.4057, 0.971, 0.8888], ["Ga", 0.5542, 0.1811, 0.6446], ["Ga", 0.7452, 0.7778, 0.9277], ["O", 0.2011, 0.8733, 0.6234], ["O", 0.2741, 0.4157, 0.5609], ["O", 0.3927, 0.9222, 0.4838], ["O", 0.8371, 0.3293, 0.6078], ["Ga", 0.3032, 0.2167, 0.8325], ["O", 0.3698, 0.3186, 0.4808], ["O", 0.373, 0.5638, 0.7278], ["Ga", 0.1059, 0.7561, 0.6069], ["O", 0.3278, 0.2403, 0.8873], ["O", 0.937, 0.0407, 0.9518], ["Ga", 0.7808, 0.6592, 0.8467], ["O", 0.4787, 0.1714, 0.6982], ["O", 0.8913, 0.0852, 0.735], ["O", 0.4773, 0.7877, 0.7494], ["Ga", 0.5327, 0.6206, 0.5289], ["Ga", 0.9705, 0.2493, 0.8386], ["O", 0.1207, 0.7162, 0.7688], ["Ga", 0.2969, 0.0884, 0.9072], ["Ga", 0.5905, 0.2717, 0.7204], ["Ga", 0.0491, 0.8475, 0.7529], ["O", 0.7831, 0.7559, 0.5211], ["O", 0.0023, 0.6019, 0.5105], ["Hf", 0.7733, 0.385, 0.6635], ["O", 0.8368, 0.5476, 0.572], ["O", 0.3983, 0.7048, 0.8456], ["O", 0.8934, 0.2846, 0.7911], ["O", 0.7971, 0.4119, 0.7235], ["O", 0.4742, 0.4573, 0.8465], ["O", 0.4406, 0.1358, 0.8169], ["Ga", 0.0519, 0.1358, 0.6667], ["O", 0.1057, 0.9868, 0.5547], ["O", 0.2841, 0.3222, 0.6991], ["Ga", 0.8977, 0.9565, 0.6983], ["O", 0.0213, 0.5016, 0.8091], ["O", 0.9973, 0.7739, 0.5662], ["O", 0.0475, 0.1409, 0.8066], ["O", 0.1839, 0.6401, 0.5796], ["Ga", 0.9629, 0.9232, 0.5457], ["O", 0.2843, 0.761, 0.7109], ["Ga", 0.1416, 0.6632, 0.524], ["Ga", 0.0127, 0.1908, 0.7538], ["Ga", 0.1633, 0.3005, 0.5503], ["Ga", 0.4927, 0.9623, 0.9386], ["Ga", 0.4614, 0.9041, 0.5345], ["Ga", 0.0428, 0.9475, 0.9276], ["Ga", 0.8604, 0.3155, 0.5504], ["Ga", 0.5107, 0.4609, 0.6321], ["O", 0.6605, 0.0993, 0.6108], ["Hf", 0.6735, 0.2486, 0.9032], ["O", 0.0104, 0.9709, 0.873], ["O", 0.499, 0.3101, 0.6132], ["O", 0.7695, 0.1995, 0.9511], ["O", 0.9052, 0.7364, 0.823], ["Ga", 0.9045, 0.8944, 0.8388], ["O", 0.1829, 0.0102, 0.9376], ["Ga", 0.8052, 0.7185, 0.7478]]}, "definitions": "The barrier for holes is the channel's valence edge less the insulator's, and that for electrons is the insulator's conduction edge less the channel's. By our own rule, the glass's valence edge passes over one filled level for every 20 anions, which in oxides usually puts it 0.2 to 0.7 eV under the highest, and with nitrogen can put it further. Its conduction edge passes over up to as many empty levels that are spread over fewer than ten atoms.", "run_times": ["r²SCAN and HSE06 on the channel's crystal in our DFT code (8 atoms): 28 s on 16 vCPUs (AMD EPYC).", "melt, quench and vibrations of the glass with PET-MAD, 6 runs (120 atoms): 2,593 to 2,874 s each on 4 vCPUs (AMD EPYC).", "r²SCAN relaxation of the glass in our DFT code, 6 runs (120 atoms): 208 to 909 s each on 16 vCPUs (AMD EPYC, Intel Xeon).", "levels of the glass in our DFT code, once with HSE06 and twice with dielectric-dependent PBE0, 6 runs (120 atoms): 415 to 1,217 s each on 16 vCPUs (AMD EPYC, Intel Xeon).", "melt and quench of the insulator on the channel with PET-MAD, 10 runs (263 atoms): 613 to 1,457 s each on 16 vCPUs (AMD EPYC, Intel Xeon).", "r²SCAN relaxation of the stack in our DFT code, 10 runs (263 atoms): 248 to 883 s each on 16 vCPUs (AMD EPYC, Intel Xeon)."]}